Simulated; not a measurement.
{"formula": "La3Co3Ag", "space_group": "P6_3/m", "property": "Bader charges", "method": {"name": "r²SCAN, with Bader's analysis of the density", "program": "our DFT code", "known_error": "In our tests on over 100 crystals, our DFT code's and VASP's mean charges of an element differed by 0.01 e in the median, and by about 0.3 e at most, in perchlorates, where our DFT code's match a calculation with all the electrons."}, "notes": ["A Bader charge is not an oxidation state: in a salt it's usually smaller, and in an alloy it also counts how the atoms share the space.", "Our own script averages the atoms' charges, and gives any maximum of the density on a bond between two like atoms of a non-metal or metalloid to those atoms.", "Electrons between the atoms, as in an electride, count as an atom's unless the density has a maximum there.", "The remaining notes are on the crystal's structure and ground state.", "r²SCAN puts the magnetic metals Cr, Fe and Co too low in energy beside many of their compounds, so one that has been made can seem unstable, most of all where that element is among its competing phases.", "r²SCAN can give a metal moments that are too large, or that the real one lacks, and can choose the wrong order."], "caution": "The crystal's structure or ground state is in some doubt; see the notes after the results.", "values": {"mean_charges_e": {"La": 1.08, "Co": -0.66, "Ag": -1.26}, "mean_basin_volumes_Å3": {"La": 26.8, "Co": 16.7, "Ag": 35.3}}, "structure": {"cell": {"a": 9.421, "c": 4.312}, "sites": [["La", "6h", 0.3809, 0.067, 0.25], ["Co", "6h", 0.013, 0.8632, 0.25], ["Ag", "2c", "1/3", "2/3", 0.25]], "relaxed_in": "r²SCAN", "starting_structure": "a calculated one from the Alexandria database"}, "ground_state": {"method": "r²SCAN", "program": "our DFT code", "energy_above_hull_meV_per_atom": 125, "magnetic_order": "antiferromagnetic"}, "notes_on_the_results": {"notes": ["The remaining notes are on the crystal's structure and ground state.", "In its magnetic order, a distortion strains the crystal by up to 0.9% and shifts atoms by up to 0.03 Å, which is averaged out in the structure that is given."]}, "run_times": {"this_property": ["Our DFT code, r²SCAN single point with Bader charges (28 atoms, 216 k-points, spin-polarised): 4.7 min on 16 vCPUs (Intel Xeon)."]}}